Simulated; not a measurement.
{"formula": "SrMn2Ge2", "space_group": "I4/mmm", "property": "magnetic ground state among collinear orders", "method": {"name": "r²SCAN", "program": "dft", "known_error": "On metals of V to Ni other than oxides and halides in our tests, it told rightly whether a magnet has a net moment or is an antiferromagnet in 82 of 96, made strong magnets' net moments 14% too large on average, and gave moments to 13 of 22 that have no magnetic order. Its competing phases and elements may have used one too. Put on one zero, their energies agreed within 0.13 meV per atom in nine of ten, but about one magnetic run in fifty ended in another state."}, "notes": ["The moments are spins alone, and a site's is that within a sphere whose radius is about 0.4 of its atom's shortest bond.", "r²SCAN can give a metal moments that are too large, or that the real one lacks, and can choose the wrong order.", "r²SCAN's large moments on Mn made several metals' volumes over 5% too large in our tests."], "caution": "Some of these results are doubtful; see the notes after them.", "structure": {"cell": {"a": 4.32, "c": 10.85}, "sites": [["Sr", "2a", 0, 0, 0], ["Mn", "4d", 0, 0.5, 0.25], ["Ge", "4e", 0, 0, 0.3785]], "relaxed_in": "r²SCAN", "starting_structure": "a calculated one from the Materials Project"}, "values": {"magnetic_order": "antiferromagnetic", "kind_of_order_is_decided_in_this_method": true, "net_moment_μB_per_formula_unit": 0.0, "site_moments_μB": {"Mn": [3.8, -3.8]}, "list_of_orders": [{"order": "the ground state's order (spins opposed in all of the Mn–Mn pairs at 3.07 Å and all at 5.55 Å)", "energy_meV_per_magnetic_atom": -150}, {"order": "spins opposed in all of the Mn–Mn pairs at 3.07 Å and none at 5.55 Å", "energy_meV_per_magnetic_atom": -84}, {"order": "spins opposed in half of the Mn–Mn pairs at 3.07 Å and half at 5.55 Å", "energy_meV_per_magnetic_atom": -5.9}, {"order": "parallel spins", "energy_meV_per_magnetic_atom": 0}]}, "ground_state": {"method": "r²SCAN", "program": "dft", "energy_above_hull_meV_per_atom": 0}, "notes_on_the_results": {"notes": ["By their coarse meshes of k-points, the list's energies can be several meV off.", "Spins are opposed in all of the Mn–Mn pairs at 3.05 Å and in none at 4.32 Å. The spins form alternating (101) layers, 2.0 Å apart.", "This is the lowest state found from eight collinear starts. The list's distances and energies, per Mn, are from rougher runs with fewer k-points, on the structure relaxed from parallel spins. With the two compared states relaxed and with the full k-points, this state lies 166 meV per Mn below parallel spins. The list leaves out further states, from +2.4 up."]}}